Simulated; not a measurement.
{"formula": "BaAg2SnSeS3", "space_group": "P1", "property": "point defect", "of": {"defect": "Dy on Ag's site", "site": ["Ag", "1a", 0.3861, 0.356, 1.0005]}, "method": {"name": "r²SCAN+rVV10 supercell at one k-point, searched from several starting structures in PBEsol, corrected for its size, and set against HSE06's band edges, with the 4f electrons of Dy held in the core, as many as Dy³⁺ has", "program": "VASP 6.6.1, with our DFT code for the band edges and the permittivity, and pydefect 0.10.1 for the correction", "known_error": "This sort of defect wasn't checked systematically, but donors' levels deeper than 0.1 eV were 0.4 eV from measured ones on average, and anion vacancies' 0.6 eV; any level at which the 4f shell of Dy gains or loses an electron is missing, and so is any charge that needs one; formation energies were 0.5 eV off for Schottky and Frenkel pairs, nearly all in halides, and a like calculation of neutral oxygen vacancies was 0.8 eV off."}, "notes": ["Charges from +2 to 0 were calculated, in a supercell of 48 atoms whose images lie 10.9 Å apart. There, at one mean-value k-point, away from Γ, VASP relaxed twelve defect structures with PBEsol, and then, with r²SCAN+rVV10, the best at each charge that the defect held. A relaxation stops, often at its first step in the second functional, once it is predicted to gain under 4 meV more in the first or 8 meV in the second, and that gain is counted. One that runs out of steps may have up to 50 meV left. The size correction (after Kumagai and Oba) uses a static permittivity of 10.1 to 14.6 by axis. Of two sites it is on the one that is lowest at a charge of +2, by 0.08 eV in PBEsol. Its other charges were started only there, and on another site its levels may differ.", "Only the nearest neighbours are listed, so longer bonds may be left out.", "The remaining notes are on the crystal's structure and ground state.", "r²SCAN+rVV10 puts Cu's and Ag's filled d levels too high, so such a compound's gap is typically 0.6 to 1.1 eV too narrow, and can close."], "caution": "Some of these results are doubtful; see the notes after them.", "structure": {"cell": {"a": 6.4, "b": 6.44, "c": 6.487, "alpha": 115.2, "beta": 111.86, "gamma": 101.19}, "sites": [["Ag", "1a", 0, 0, 0], ["Ag", "1a", 0.3861, 0.356, 1.0005], ["Ba", "1a", 0.7019, 0.1931, 0.512], ["Sn", "1a", 0.1956, 0.6853, 0.4907], ["Se", "1a", 0.2312, 0.7214, 0.9069], ["S", "1a", 0.1741, 0.0612, 0.5101], ["S", "1a", 0.5612, 0.6531, 0.4849], ["S", "1a", 0.8306, 0.3162, 0.105]], "relaxed_in": "r²SCAN+rVV10", "starting_structure": "a calculated one from the Open Quantum Materials Database"}, "values": {"host_band_gap_eV": 1.21, "stable_charges": null, "transition_levels": [{"charges": "+2/+1", "above_valence_band_eV": null, "below_conduction_band_eV": null}, {"charges": "+1/0", "above_valence_band_eV": null, "below_conduction_band_eV": null}], "formation_energy_with_fermi_level_at_valence_band_top_eV": {"+2": 1.69, "+1": null, "0": 2.56}, "formation_energy_with_fermi_level_in_mid_gap_eV": null, "growth_for_these_energies": {"favours_the_defect": "most", "chemical_potentials_from_elements_at_0_K_eV": {"Dy": -5.32, "Ag": 0.0}, "in_equilibrium_with": ["elemental Ag", "solid BaAg₂SnS₄ from the Materials Project", "solid BaAg₂SnSe₄ from the Materials Project", "solid AgSnSe₂ from the Materials Project", "solid BaDy₂S₄ from the Materials Project", "solid BaSnS₃ from the Materials Project"]}, "unpaired_electrons_outside_4f_shells": {"+2": 0, "+1": 1, "0": 0}}, "ground_state": {"method": "r²SCAN+rVV10", "program": "our DFT code", "energy_above_hull_meV_per_atom": 4, "magnetic_order": "none"}, "notes_on_the_results": {"notes": ["Aligned by the mean electrostatic potential, HSE06's valence-band top lies 0.37 eV below r²SCAN+rVV10's, and its conduction-band bottom 0.21 eV above r²SCAN+rVV10's, whose gap is 0.62 eV with the supercell's settings. These values leave out spin–orbit coupling, which hardly changes the ground state's gap. Unless it is said below, a deep level stays put while those edges move, so its depth changes by that edge's shift.", "At a charge of +2, it has 4 S at 2.66 to 2.87 Å and 2 Se at 2.98 Å, where Ag had 3 S at 2.49 to 2.76 Å, 1 Se at 2.93 Å and 1 Ag at 3.03 Å (of which 1 Ag is now 3.44 Å away), and lies 0.5 Å off the site, and one Ag atom has moved 0.9 Å away from the defect's site. At a charge of 0, it has 4 S at 2.60 to 3.00 Å and 2 Se at 2.92 to 3.10 Å, where Ag had 3 S at 2.49 to 2.76 Å, 1 Se at 2.93 Å and 1 Ag at 3.03 Å (of which 1 Ag is now 3.27 Å away), and lies 0.6 Å off the site, and one Ag atom has moved 0.8 Å away from the defect's site. At a charge of +1 the defect has the localised electron. 28% of its orbital is on one Sn, with 20% on one Se, 24% in all on two S and 6% on one Dy nearby. The Sn's 3 bonds to S, of 2.40 to 2.43 Å, lengthen by between 0.10 and 0.15 Å, and its bond to Se, of 2.49 Å, lengthens by 0.15 Å. The Sn moves 0.21 Å relative to those neighbours.", "These energies put the crystal 4 meV per atom above its competing phases of other formulas, which is within the functional's error, so it is taken as level with them, which narrows the chemical potentials' range or fixes them.", "The following capture's numbers are only for information, and aren't settled, since the energy of one of its two charges isn't. At a charge of +1 the defect can capture a hole from the valence-band top, which frees 0.43 eV. The atoms then move, by 5.7 amu^½ Å in mass-weighted distance, and give 0.73 eV to phonons, which is more than that, so it gives off no light. Of that relaxation, 0.14 eV is the correction for the cell's size, mostly for the ions' polarisation beyond it. The motion and its forces are only those within the cell. By the forces that set off that motion, the phonons' mean energy is 24 meV, and so the Huang–Rhys factor is 30. The two states' parabolas cross 0.03 eV up, which is the classical barrier to capture without light. Any error in HSE06's gap passes into these energies.", "At a charge of 0 at least one starting structure didn't settle, or rearranged the whole cell, and is left out. The 4f electrons of Dy are held in the core, so any band edge, level or trapping that they would bring is left out. No run was made at a negative charge, since the search stops where PBEsol shows no level of the defect's own for more electrons, so such a state isn't ruled out.", "At a charge of +1 the electron is loosely trapped. In our tests such ones came out up to 1.1 eV deeper than in HSE06, so that charge's energy and levels aren't settled. That charge may be the lowest in mid-gap, so the energy there isn't settled.", "These numbers aren't settled, and are only for information. The charges that came out stable are +2, +1 and 0. With the Fermi level at the valence-band top, the formation energy came out at 2.12 eV at a charge of +1. A localised carrier's energy is from an orbital of the distorted cell without it, and moves with its band edge from r²SCAN to HSE06. Counted from the valence-band top, the runs put the level (+2/+1) at 0.43 eV and the level (+1/0) at 0.44 eV. In mid-gap the formation energy came out at 2.56 eV."]}, "run_times": {"this_property": ["Our DFT code, r²SCAN single point (8 atoms, 4×4×4 k-mesh): 13 s on 4 vCPUs (AMD EPYC).", "Our DFT code, r²SCAN single point (8 atoms, 6×6×6 k-mesh): 13 s on 16 vCPUs (AMD EPYC).", "Our DFT code, r²SCAN single point with band energies (8 atoms, 5×5×5 k-mesh, bands at 373 k-points): 24 s on 16 vCPUs (AMD EPYC).", "Our DFT code, r²SCAN single point with band energies, 2 runs (8 atoms, 5×5×5 k-mesh): 21 s (bands at 15 k-points) and 25 s (bands at 30 k-points) on 4 vCPUs (AMD EPYC).", "Our DFT code, HSE06 single point with band energies (8 atoms, 100 k-points, bands at 2 k-points): 5.1 min on 16 vCPUs (AMD EPYC).", "Our DFT code, r²SCAN single point with band energies (8 atoms, 5×5×5 k-mesh, bands at 4 k-points): 26 s on 4 vCPUs (AMD EPYC).", "Our DFT code, r²SCAN DFPT Γ-point phonons, permittivity and Born charges with their ground state (8 atoms, 5×5×5 k-mesh, further k-points of its own for the field's response): 73 s on 16 vCPUs (AMD EPYC).", "pydefect, finite-size charge corrections, 17 runs: 2 to 4 s each on 4 vCPUs (AMD EPYC), summing to 40 s.", "Its runs, timed or not, include those on the perfect crystal, and any on an element, but not those behind its hull of competing phases."]}}